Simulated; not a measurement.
{"formula": "YP3O9", "space_group": "P2_1/m", "property": "electronic permittivity and Born charges", "method": {"name": "HSE06 perturbation theory, with the ions held, on the structure from r²SCAN", "program": "dft", "known_error": "In our tests of HSE06 on 19 crystals without moments, the electronic permittivity was typically 2% from the measured one, and at worst 35% too low."}, "notes": ["The indices and the reflectance, at normal incidence, hold well below the gap and above the vibrations, and the polarisability is by Clausius and Mossotti's relation. A single permittivity is a mean over directions, and the single index and the reflectance follow from the mean electronic permittivity. The principal indices are listed lowest first, and the birefringence is their spread.", "Tensors have x along a and y in the plane of a and b, and a Born tensor is that of the atom at its site's listed position, with a row for each direction of the field. An element's sites are numbered in the structure's order.", "The structure's stability wasn't tested in HSE06.", "The remaining notes are on the crystal's structure and ground state.", "The gap in r²SCAN is typically 20 to 30% too narrow, by our tests."], "values": {"electronic_permittivity": 2.38, "refractive_index": 1.54, "principal_refractive_indices": [1.53, 1.549, 1.552], "birefringence": 0.022, "reflectance_below_the_gap": 0.046, "electronic_polarisability_Å3_per_formula_unit": 14.2, "electronic_permittivity_tensor": [[2.38, 0, 0.03], [0, 2.4, 0], [0.03, 0, 2.37]], "born_charges_e": [{"site": "Y1", "mean": 4.04, "tensor": [[4.02, 0, -0.06], [0, 3.81, 0], [0.31, 0, 4.29]]}, {"site": "Y2", "mean": 4.05, "tensor": [[3.9, 0, -0.28], [0, 3.85, 0], [0.12, 0, 4.4]]}, {"site": "P1", "mean": 3.66, "tensor": [[3.85, 0, 0.52], [0, 4.14, 0], [0, 0, 2.99]]}, {"site": "P2", "mean": 3.69, "tensor": [[3.9, 0, 0.75], [0, 4.06, 0], [-0.08, 0, 3.11]]}, {"site": "P3", "mean": 3.65, "tensor": [[3.44, -0.15, 0.28], [0.3, 3.95, 0.19], [-0.19, 0.26, 3.57]]}, {"site": "P4", "mean": 3.65, "tensor": [[3.54, 0.02, -0.01], [-0.47, 3.91, 0.07], [0.58, 0.37, 3.52]]}, {"site": "O1", "mean": -1.61, "tensor": [[-2.58, 0, 0.38], [0, -1.13, 0], [0.5, 0, -1.12]]}, {"site": "O2", "mean": -1.63, "tensor": [[-2.67, 0, 0.38], [0, -1.1, 0], [0.53, 0, -1.13]]}, {"site": "O3", "mean": -1.68, "tensor": [[-2.75, 0, -0.63], [0, -1.07, 0], [-0.57, 0, -1.23]]}, {"site": "O4", "mean": -1.66, "tensor": [[-2.71, 0, -0.69], [0, -1.02, 0], [-0.55, 0, -1.26]]}, {"site": "O5", "mean": -1.63, "tensor": [[-1.31, 0.25, 0.34], [0.26, -1.72, -0.83], [0.41, -0.77, -1.87]]}, {"site": "O6", "mean": -1.74, "tensor": [[-1.18, 0.48, -0.26], [0.43, -2.75, 1.05], [-0.08, 0.83, -1.3]]}, {"site": "O7", "mean": -1.69, "tensor": [[-1.16, 0.24, -0.42], [0.37, -1.67, 0.83], [-0.52, 0.78, -2.22]]}, {"site": "O8", "mean": -1.64, "tensor": [[-1.11, 0.13, 0.27], [0.16, -1.59, -0.9], [0.07, -0.78, -2.22]]}, {"site": "O9", "mean": -1.73, "tensor": [[-0.98, 0.2, -0.08], [-0.01, -3.03, 0.75], [-0.06, 0.66, -1.16]]}, {"site": "O10", "mean": -1.67, "tensor": [[-1.0, -0.02, 0.07], [-0.17, -1.8, 0.88], [0.2, 0.91, -2.22]]}, {"site": "O11", "mean": -1.64, "tensor": [[-2.73, -0.32, -0.37], [-0.29, -1.07, -0.11], [-0.54, -0.11, -1.13]]}]}, "structure": {"cell": {"a": 7.008, "b": 9.714, "c": 11.047, "beta": 91.86}, "sites": [["Y", "2e", 0.1731, 0.25, 0.4633], ["Y", "2e", 0.3117, 0.25, 0.9815], ["P", "2e", 0.6851, 0.25, 0.3727], ["P", "2e", 0.8224, 0.25, 0.8949], ["P", "4f", 0.2663, 0.0102, 0.2326], ["P", "4f", 0.3271, 0.0339, 0.716], ["O", "2e", 0.4904, 0.25, 0.4228], ["O", "2e", 0.626, 0.25, 0.9424], ["O", "2e", 0.8524, 0.25, 0.4595], ["O", "2e", 0.989, 0.25, 0.9816], ["O", "4f", 0.1492, 0.0864, 0.32], ["O", "4f", 0.151, 0.6251, 0.1974], ["O", "4f", 0.2292, 0.0911, 0.6057], ["O", "4f", 0.2804, 0.0902, 0.8363], ["O", "4f", 0.2959, 0.6279, 0.723], ["O", "4f", 0.3279, 0.0839, 0.122], ["O", "4f", 0.449, 0.5503, 0.3052]], "relaxed_in": "r²SCAN", "starting_structure": "a measured one from the Crystallography Open Database"}, "ground_state": {"method": "r²SCAN", "program": "dft", "energy_above_hull_meV_per_atom": 0, "magnetic_order": "none"}, "run_times": {"this_property": ["HSE06 single point (52 atoms, 4 k-points): 28 s on 16 vCPUs (AMD EPYC).", "HSE06 DFPT permittivity and Born charges with their ground state (52 atoms, 4 k-points, further k-points of its own for the field's response): 3.8 min on 32 vCPUs (Intel Xeon).", "Together these used 2.2 vCPU-hours."]}}